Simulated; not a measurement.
{"title": "F₂ breaking the Si–Si dimer bond of (*O)₂(*SiF)SiF, on Si(100)-(2×1), with one F on each dimer atom", "sort": "cleavage of a dimer bond", "process": "chemical etching, by neutral molecules or atoms in a vacuum, with no ions, light or solvent", "equation": "(*O)₂(*SiF)SiF + F₂(g) → (*O)₂SiF₂ + *SiF₂", "notation": "A star marks an atom that is bound to the rest of the solid, a dot a dangling bond, and (g) one molecule or atom in the gas.", "surface": "Si(100)-(2×1), with one F on each dimer atom. An O atom was put into each of two of the reacting atom's bonds to the solid.", "molecules": ["F₂, fluorine"], "series": [{"series": "A molecule breaks one of a surface atom's bonds (the proton's relay: none; the surface: Si(100)-(2×1), with one F on each dimer atom; the site: 1; the bond: to *SiF (a dimer bond); the atom's end groups: F; the atom's bonds to the solid: 3; the O atoms in its back bonds: 2)", "what_changes": "the etchant", "here": "F₂"}, {"series": "A molecule breaks one of a surface atom's bonds (the etchant: F₂; the proton's relay: none; the surface: Si(100)-(2×1), with one F on each dimer atom; the site: 1; the atom's end groups: F; the atom's bonds to the solid: 3; the O atoms in its back bonds: 2; the kind of bond: one to the solid)", "what_changes": "the bond", "here": "to *SiF (a dimer bond)"}, {"series": "A molecule breaks one of a surface atom's bonds (the etchant: F₂; the proton's relay: none; the surface: Si(100)-(2×1), with one F on each dimer atom; the site: 1; the bond: to *SiF (a dimer bond); the atom's end groups: F; the atom's bonds to the solid: 3)", "what_changes": "the O atoms in its back bonds", "here": "2"}, {"series": "A molecule breaks one of a surface atom's bonds (the etchant: X₂; the proton's relay: none; the surface: Si(100)-(2×1), with one X on each dimer atom; the site: 1; the bond: to *SiX (a dimer bond); the atom's end groups: X; the atom's bonds to the solid: 3; the O atoms in its back bonds: 2)", "what_changes": "the halogen X", "here": "F"}], "method": {"slab": "The slab was cut from the bulk crystal, with 7 atomic layers and an H-capped back. The lowest 2 layers and their H are held. For this record DFT relaxed all but the 32 held atoms of the slab's 82 (Si₅₆H₁₆O₂F₈), in a periodic cell of 10.87 by 10.87 Å at 90° (1.18 nm²) that is 25 Å high. The cell's sides and the held atoms' places were set beforehand, with our DFT code, another plane-wave PAW code.", "dft": "Plane-wave PAW DFT in VASP 6.6.1, with a cutoff of 500 eV, a 2×2 mesh of k-points shifted from Γ by 0.5 and 0.5 of a step, Gaussian smearing of 0.01 eV and a dipole correction. Each gas is one molecule in a box, at the same cutoff. The PAW datasets are VASP's F_GW_new, H_GW, O_GW_new and Si, whose projectors are applied in real space on slabs. Structures were converged on r²SCAN+rVV10's own forces, to 0.03 eV/Å unless a doubt says otherwise, by our optimiser, in which a learned potential only chooses the next point. Each energy is then a single point from a fresh start, with its total moment held at a whole number. Where a closed shell on a slab had orbitals that polarise easily, or a narrow gap, a start with opposed moments was tried too, and a triplet if that won, if the gap was narrow or, in r²SCAN+rVV10, if one atom had filled and empty levels close together. A molecule with a small gap was tried at other total moments. Other methods began from r²SCAN+rVV10's moments, and on a slab kept an open shell's total. The lowest state is given, and that search can miss a lower one. The values in HSE06-D3(BJ), rev-vdW-DF2 and RPBE are such single points on r²SCAN+rVV10's structures, and not those methods' own minima or saddles. RPBE has no dispersion term, so can put a state that dispersion binds, as it does a large adsorbed molecule, far too high. Short launches in RPBE start each run, seed its spins, and print the charges of r²SCAN+rVV10's orbitals, which they then hold still. Their energies and forces, of which VASP can warn, aren't used. HSE06's exact exchange is on VASP's coarser grid (PRECFOCK = Fast), which by an estimate puts about 1% of such cases off by 0.02 to 0.05 eV, or over 10% of a small value.", "search": "Paths were searched with the potential PET-MAD (PET-MAD-S 1.6, learned from r²SCAN without spin), with D3(BJ) added. From 1 choice of reacting atoms it relaxed 80 poses with the bonds half made, tried to climb from 16 of them to saddles, and drove the bonds from 26 other starts, and found 0 paths. A path, or another reaction altogether, may exist. Beside those counts, a second search from 40 new starts, with another learned potential, offered DFT no further path. Paths that begin after some other reaction were refused. That was so for 21 of the first search's tries, so another reaction may come first. Products with no other broken bond were also sought from every side of the bond. A further try sought open lines along which to lead the etchant to the bond, but none looked promising in PET-MAD, so DFT followed none.", "zero_point_terms": "They are harmonic, from the vibrations of 10 atoms at and around the reacting bonds, with all the others held. DFT's are from central differences of 0.03 Å, which soften the turning of an X–H, so that a free H₂'s or HF's reads up to about 200i cm⁻¹. "}, "known_errors": ["Where 17 saddles from the same search were set against experiments, mostly for small molecules on silicon and metals, r²SCAN+rVV10's energy from the gas was off by 0.38 eV on average (70% of their mean size), and too low in 16. Against seven measured activation energies of eliminations from silanes, halodisilanes and germanes in the gas, r²SCAN+rVV10 with zero-point terms was off by 0.18 eV on average (8%), and missed our mark on the changes between like reactions (0.28 eV off, or about 100% of their mean size). On those molecules ωB97M-V (7%) and CCSD(T) (5%) met our marks. The highest step of one atom's removal didn't predict the measured activation energies of eight whole etches of Si and SiO₂, and missed our mark. Three of those, all by halogens or their atoms, had a stage for which no path to a stable product was found, and the other five were off by 0.8 eV on average (about 80%). These checks, and any counts of repeated searches, are from calculations in our DFT code, another code. The quickest 26 of 28 steps that were searched afresh in both codes had the same sort of outcome, though in one a search found only a part of the path. Their r²SCAN+rVV10 barriers and other energies differed by a mean 0.018 eV (under 2%), and by at most 0.05 eV but for two reaction energies (0.13 and 0.28 eV), whose searches probably found different products. The other 2 weren't compared.", "In a random 44 steps with a whole barrier, a harder search from another seed moved that by a mean 0.04 eV (3%), and lowered no highest saddle by over 0.05 eV, but in two it found only a barrier 0.3 or 0.5 eV (5 or 48%) higher. Of eight with a partial or stray path, it lowered one by 1.05 eV (75% of those barriers' mean). Of 11 with no barrier, it gave a saddle in one. ", "Energies are electronic ones, extrapolated to no smearing, with no zero-point, thermal or entropy terms and no spin–orbit coupling. They hold for this slab and coverage, and the slab's size wasn't varied for this case."], "doubts": ["In this step both of the molecule's halves form new bonds. A step in which one atom is taken and the rest escapes as a radical wasn't searched, and may be easier."], "reacting_bonds": {"mechanism_searched": "The reacting Si atom gains F, and the Si atom from which it parts gains F.", "where_the_product's_search_began": "directly", "bonds_to_form": ["Si49–F83", "Si52–F84"], "bonds_to_break": ["F83–F84", "Si49–Si52"]}, "outcome": "No path for this step was found, so the barrier is unknown. The search ended thus: “The search with the potential found no path.” The product is the lowest that a separate search with the potential found, relaxed by DFT.", "values": [{"quantity": "barrier", "definition": "No path was found.", "eV": null}, {"quantity": "reaction energy", "definition": "The energy of the surface after the step less that of the reactants apart. It's negative where the step releases energy.", "eV": {"r²SCAN+rVV10": -9.03, "HSE06-D3(BJ)": -8.72, "rev-vdW-DF2": -8.46, "RPBE": -7.82}, "agreement": "The slab's 3 methods with dispersion agree on the sign, and span 0.57 eV, or 6% of r²SCAN+rVV10's value. RPBE, without dispersion, has the same sign as r²SCAN+rVV10.", "zero_point_term_to_add_eV": {"r²SCAN+rVV10": 0.1}}], "states": {"about": "All of these are r²SCAN+rVV10's, unless a key names another method. An atom's number is its place in the cell, and a bonded neighbour is any atom within about 1.3 times the sum of the covalent radii, which at a saddle can be a mere contact. Energies count from the surface before the step, with any arriving gas far away. A slab's gap and edges are those of the whole thin slab at its k-points, surface states and underside included, so they aren't the material's own. Those points omit Γ, so they can overstate even the slab's gap, and serve only to compare states. Where a molecule has no bound empty level, its LUMO is a state of its box. The dipole is the whole cell's, and is positive where its positive end is on top. Bader's charges are left out where their basins were doubtful, and on a slab with covalent bonds between like atoms, where their signs can mislead. Hirshfeld's are on another scale, and are usually several times smaller. ", "in_order": [{"state": "the surface before the step", "is": "a minimum", "lengths_Å": {"Si49–Si52": 2.39}, "bonded_neighbours_Å": {"Si49": "F73 1.57, O81 1.62, O82 1.62, Si52 2.39", "Si52": "F76 1.60, Si44 2.36, Si43 2.36, Si49 2.39"}, "hirshfeld_charges_e": {"Si49": 0.46, "Si52": 0.19}, "gap_eV": {"r²SCAN+rVV10": 1.55, "HSE06-D3(BJ)": 2.03}, "band_edges_from_the_vacuum_eV": {"r²SCAN+rVV10": {"highest_filled": -6.78, "lowest_empty": -5.24}, "HSE06-D3(BJ)": {"highest_filled": -7.16, "lowest_empty": -5.14}}, "dipole_e_Å": -1.08}, {"state": "the arriving gas", "is": "a molecule of F₂", "lengths_Å": {"F83–F84": 1.4}, "bonded_neighbours_Å": {"F83": "F84 1.40", "F84": "F83 1.40"}, "hirshfeld_charges_e": {"F83": 0.0, "F84": 0.0}, "homo_lumo_gap_eV": {"r²SCAN+rVV10": 4.66, "HSE06-D3(BJ)": 7.13}}, {"state": "the surface after the step", "is": "a minimum", "energy_eV": -9.03, "lengths_Å": {"Si49–F83": 1.56, "Si52–F84": 1.59, "F83–F84": 2.8, "Si49–Si52": 4.34}, "bonded_neighbours_Å": {"Si49": "F83 1.56, F73 1.58, O81 1.60, O82 1.60", "Si52": "F84 1.59, F76 1.60, Si43 2.34, Si44 2.35", "F83": "Si49 1.56", "F84": "Si52 1.59"}, "hirshfeld_charges_e": {"Si49": 0.61, "Si52": 0.34, "F83": -0.16, "F84": -0.17}, "gap_eV": {"r²SCAN+rVV10": 1.56, "HSE06-D3(BJ)": 2.04}, "band_edges_from_the_vacuum_eV": {"r²SCAN+rVV10": {"highest_filled": -6.79, "lowest_empty": -5.22}, "HSE06-D3(BJ)": {"highest_filled": -7.16, "lowest_empty": -5.12}}, "dipole_e_Å": -1.03}]}, "structures": {"about": "Positions in Å of the reacting groups and the atoms that hold them, with the vacuum along +z. The minima and saddles are r²SCAN+rVV10's. The slab is periodic in its plane, so two bonded atoms may be printed a cell apart.", "the surface before the step": "Si43 4.00 1.43 13.75; Si44 6.73 4.15 13.74; Si49 3.43 4.72 15.68; Si52 5.07 3.09 15.04; F73 3.38 4.76 17.26; F76 5.71 2.45 16.36; O81 1.95 4.43 15.11; O82 3.72 6.20 15.11", "the surface after the step": "Si43 3.99 1.39 13.73; Si44 6.78 4.15 13.71; Si49 2.57 5.78 15.86; Si52 5.48 2.68 15.00; F73 2.11 7.28 16.01; F76 6.53 1.67 15.66; O81 1.42 4.91 15.17; O82 3.80 5.74 14.84; F83 2.93 5.25 17.28; F84 4.72 3.38 16.21"}, "run_times": ["relaxations with the learned potential PET-MAD and D3(BJ) (82 atoms): 79 s on 8 vCPUs (AMD EPYC).", "r²SCAN+rVV10 relaxation in VASP, with the learned potential PET-MAD choosing the steps (82 atoms): 546 s on 16 vCPUs (AMD EPYC).", "r²SCAN+rVV10 single point in VASP, after a rough start in RPBE, 13 runs (82 to 84 atoms): 217 to 10,058 s each on 32 vCPUs (AMD EPYC, Intel Xeon).", "search for the step's paths with the learned potential PET-MAD and D3(BJ), 2 runs (84 atoms): 2,179 to 4,896 s each on 16 vCPUs (AMD EPYC).", "starts for a second search with the learned potential PET-MAD and D3(BJ), 2 runs (84 atoms): 171 to 272 s each on 8 vCPUs (AMD EPYC, Intel Xeon).", "searches for saddles and their ends with a learned potential, and not DFT, 2 runs (84 atoms): 207 to 243 s each on one shared H100.", "search for the lowest product with the learned potential PET-MAD and D3(BJ) (84 atoms): 214 s on 16 vCPUs (AMD EPYC).", "r²SCAN+rVV10 relaxation in VASP, with the learned potential PET-MAD choosing the steps, 8 runs (82 to 84 atoms): 306 to 1,122 s each on 32 vCPUs (AMD EPYC, Intel Xeon).", "r²SCAN+rVV10 relaxation of a molecule in VASP, with the learned potential PET-MAD choosing the steps (2 atoms): 123 s on 8 vCPUs (AMD EPYC).", "r²SCAN+rVV10 single point of a molecule in VASP, after a rough start in RPBE (2 atoms): 95 s on 8 vCPUs (AMD EPYC).", "rev-vdW-DF2 single point of a molecule in VASP, after a rough start in RPBE (2 atoms): 82 s on 8 vCPUs (AMD EPYC).", "RPBE single point of a molecule in VASP, after a rough start in RPBE (2 atoms): 48 s on 8 vCPUs (AMD EPYC).", "HSE06-D3(BJ) single point of a molecule in VASP, after a rough start in RPBE (2 atoms): 30 s on 8 vCPUs (AMD EPYC).", "rev-vdW-DF2 single point in VASP, after a rough start in RPBE, 6 runs (82 to 84 atoms): 255 to 3,051 s each on 16 vCPUs (AMD EPYC, Intel Xeon).", "RPBE single point in VASP, after a rough start in RPBE, 6 runs (82 to 84 atoms): 210 to 2,293 s each on 16 vCPUs (AMD EPYC, Intel Xeon).", "HSE06-D3(BJ) single point in VASP, after a rough start in RPBE, 6 runs (82 to 84 atoms): 536 to 1,365 s each on 32 vCPUs (AMD EPYC, Intel Xeon).", "r²SCAN+rVV10 force constants by finite differences in VASP, 6 runs (82 to 84 atoms): 2,970 to 8,637 s each on 32 vCPUs (AMD EPYC, Intel Xeon).", "r²SCAN+rVV10 force constants by finite differences in VASP (2 atoms): 323 s on 8 vCPUs (AMD EPYC).", "r²SCAN+rVV10 search for saddles and their ends in VASP, with the learned potential PET-MAD choosing the steps (84 atoms): 21,446 s on 32 vCPUs (Intel Xeon).", "search for open lines to the bond with the learned potential PET-MAD and D3(BJ) (84 atoms): 381 s on 16 vCPUs (Intel Xeon).", "search for an intact product with the learned potential PET-MAD and D3(BJ) (84 atoms): 319 s on 16 vCPUs (Intel Xeon)."]}